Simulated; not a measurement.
{"formula": "Li3Ti2V2O8", "space_group": "C2/m", "property": "a calculation that gave no result", "of": {"calculation": "magnetocrystalline anisotropy", "settings": {"functional": "r2SCAN", "self-consistent": false}}, "method": {"name": "magnetocrystalline anisotropy, for the crystal as relaxed in r²SCAN+U (U = 1.4 eV on Ti and 1 eV on V)", "program": "dft"}, "notes": ["The remaining notes are on the crystal's structure and ground state.", "In our tests on oxides, the gap in r²SCAN with a U missed measured ones by 0.5 eV on average, and was about as often too wide as too narrow.", "r²SCAN+U can choose the wrong magnetic order, or give one to a crystal that really has none."], "structure": {"cell": {"a": 10.205, "b": 5.916, "c": 5.952, "beta": 125.9}, "sites": [["Li", "2a", 0, 0, 0], ["Li", "4f", 0.25, 0.25, 0.5], ["Ti", "4e", 0.25, 0.25, 0], ["V", "2b", 0, 0.5, 0], ["V", "2d", 0, 0.5, 0.5], ["O", "4i", 0.2495, 0, 0.2283], ["O", "4i", 0.2533, 0, 0.7797], ["O", "8j", 0.0116, 0.2676, 0.7747]], "relaxed_in": "r²SCAN+U (U = 1.4 eV on Ti and 1 eV on V)", "starting_structure": "a calculated one from the Materials Project"}, "ground_state": {"method": "r²SCAN+U", "program": "dft", "energy_above_hull_meV_per_atom": 62, "magnetic_order": "antiferromagnetic"}, "notes_on_the_results": {"notes": ["The anisotropy is not settled, since the spins' response to spin–orbit coupling comes out unstable. An unstable response may be the method's fault, or the calculated collinear order may be no minimum."]}, "run_times": {"this_calculation": ["r²SCAN single point with force-theorem magnetic anisotropy, stopped by an error, 3 runs (30 atoms, 75 k-points, spin-polarised): 99 s to 3.0 min each on 16 vCPUs (Intel Xeon), summing to 6.4 min."]}}